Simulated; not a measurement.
{"formula": "K4YNp3O12", "space_group": "C2/m", "property": "Bader charges", "method": {"name": "r²SCAN+U (U = 1 eV on Np), with Bader's analysis of the density", "program": "our DFT code", "known_error": "In our tests on over 100 crystals, our DFT code's and VASP's mean charges of an element differed by 0.01 e in the median, and by about 0.3 e at most, in perchlorates, where our DFT code's match a calculation with all the electrons."}, "notes": ["Sites are numbered by element in the order of the structure's list, and are given only where an element's atoms differ by 0.05 e or more.", "A Bader charge is not an oxidation state: in a salt it's usually smaller, and in an alloy it also counts how the atoms share the space.", "Our own script averages the atoms' charges, and gives any maximum of the density on a bond between two like atoms of a non-metal or metalloid to those atoms.", "The values leave out spin–orbit coupling.", "The remaining notes are on the crystal's structure and ground state.", "The ground state's moments on neptunium are the spins alone, without the orbital moments that spin–orbit coupling brings. The real moments on neptunium, and their order, may be quite different, or they may vanish.", "With spin–orbit coupling a gap in r²SCAN+U is usually too narrow, so it needn't be nearer the real one than the gap without.", "r²SCAN+U can choose the wrong magnetic order, or give one to a crystal that really has none.", "With a U, an order of the f orbitals can distort a crystal far more than it really does."], "caution": "The crystal's structure or ground state is in some doubt; see the notes after the results.", "structure": {"cell": {"a": 12.047, "b": 8.551, "c": 8.523, "beta": 134.83}, "sites": [["K", "4e", 0.25, 0.25, 0], ["K", "4f", 0.25, 0.25, 0.5], ["Y", "2a", 0, 0, 0], ["Np", "2b", 0, 0.5, 0], ["Np", "2c", 0, 0, 0.5], ["Np", "2d", 0, 0.5, 0.5], ["O", "4g", 0, 0.2647, 0], ["O", "4h", 0, 0.2611, 0.5], ["O", "4i", 0.0001, 0, 0.7331], ["O", "4i", 0.2586, 0, 0.7623], ["O", "4i", 0.2645, 0, 0.2633], ["O", "4i", 0.4975, 0, 0.7488]], "relaxed_in": "r²SCAN+U (U = 1 eV on Np)", "starting_structure": "a calculated one from the Alexandria database"}, "values": {"mean_charges_e": {"K": 0.86, "Y": 2.27, "Np": 2.79, "O": -1.17}, "charges_of_unlike_sites_e": {"Np1": 2.84, "Np2": 2.71, "Np3": 2.83}, "mean_basin_volumes_Å3": {"K": 18.2, "Y": 12.6, "Np": 14.2, "O": 15.2}}, "ground_state": {"method": "r²SCAN+U", "program": "our DFT code", "energy_above_hull_meV_per_atom": 3, "magnetic_order": "ferrimagnetic", "kind_of_order_is_decided_in_this_method": false}, "notes_on_the_results": {"notes": ["The remaining notes are on the crystal's structure and ground state.", "The crystal's structure is within 0.1 Å of space group I4/mmm.", "The crystal's relaxation began in space group Im-3m with 20 atoms in the primitive cell, and didn't keep that symmetry.", "The magnetic order is undecided, since the lowest states are too close to rank with confidence."]}, "run_times": {"this_property": ["Our DFT code, r²SCAN+U single point with Bader charges (20 atoms, 144 k-points, spin-polarised): 36 s on 16 vCPUs (AMD EPYC)."]}}